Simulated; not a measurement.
{"material": "amorphous SiO₂/largely crystalline HfO₂ with an oxide layer of 75% Sn and 25% Ag", "family": "dipole layers between amorphous silica and largely crystalline hafnia", "design": {"dopant": "Sn", "codopant": "Ag", "share": 25}, "added_cations_1e14_per_cm2": {"Ag": 1.81, "Sn": 5.44}, "method": "Learned potentials made this structure. NEP89 quenched the two films, and PET-MAD relaxed them, and then, with every mass set to 25 u, melted the middle of the stack at 5000 K, held it at 3200 K for 4.5 ps, cooled it to 1400 K in 9 ps and then to 100 K, and relaxed it. r²SCAN at 500 eV (PAW, Γ point, dipole correction) then relaxed it for up to 12 steps, towards 0.12 eV/Å. Atoms tagged 0 stayed where the potentials put them, and those tagged 2 moved as one body. The undoped stacks' and crystalline oxides' values were calculated beforehand in the DFT code, with the same PAW files. A threshold shift is the vacuum step of a blank, which is the same stack with a layer of HfO₂, less this stack's.", "check_against_measurements": "This method missed its check: for six elements, differences between mean shifts were 0.32 V off, where 0.25 was allowed and predicting no change gives 0.44. That supports a large change's direction, and not its size. The other quantities are unchecked. No measured shift was compared for Ag. No measured shift was compared for Sn.", "limits": "There is no silicon channel, gate metal or fixed charge, and the layer was put at the interface by hand. The potentials have no explicit long-range electrostatics. PET-MAD's energies favour large dipoles more than r²SCAN's do, so it probably exaggerates differences between layers. The slab's free faces can set its gap. The melt's height is fixed by an assumed volume for each oxide, which the added thickness mostly repeats.", "note": "This is one small glass. Its step scatters from glass to glass by 0.6 to 1.2 V, depending on the layer, so only the mean of many is a prediction. A state's shares are as the DFT code divides it among the atoms, and another division would give other shares.", "zero_of_the_shifts": "The blank only adds HfO₂ to HfO₂, which should shift nothing, yet its vacuum step lies 0.26 ± 0.05 V from that of the stack with no layer, for an unknown cause. So the zero of these shifts is unsure by about that much, and those from the blank were mostly more negative than the measured ones. This layer's mean shift is negative from the blank and positive from the stack with no layer, so the calculation doesn't show which way it moves a threshold.", "threshold_shift_of_all_cells_V": {"mean": -0.268, "standard_error": 0.071, "cells": 116, "mean_from_the_stack_with_no_layer": 0.018}, "r2SCAN": {"vacuum_step_hafnia_less_silica_eV": -1.522, "slab_gap_eV": 1.823, "highest_filled_state_shares": {"O": 0.76, "Si": 0.04, "Hf": 0.0, "Sn": 0.0, "Ag": 0.2}, "lowest_empty_state_shares": {"O": 0.56, "Si": 0.02, "Hf": 0.04, "Sn": 0.31, "Ag": 0.07}, "threshold_shift_V": -0.002, "largest_force_left_eV_per_angstrom": 0.048, "dopants": {"Ag": {"effective_coordination_number": 2.34, "oxygen_bond_angstrom": 2.226, "share_of_its_oxygens_on_Si": 0.67, "share_of_its_oxygens_on_Hf": 0.0}, "Sn": {"effective_coordination_number": 4.9, "oxygen_bond_angstrom": 2.022, "share_of_its_oxygens_on_Si": 0.22, "share_of_its_oxygens_on_Hf": 0.7}}, "Si_O_Si_bridges": 44, "oxygens_on_one_Si": 8, "O_O_bonds": 0}, "structure_from_the_learned_potentials": {"cell_angstrom": [10.5, 10.5, 29.0], "elements": "O Si Si O O O Si O O O O Si O Si Si O Si Si O O O Si Si O O O O O O O O O Si O O O Si Si O O O Si O O O O Si O Si O Si O O O O Si O O Si Si O O Si Si O O Si O Si O O O Hf O O Hf O O Hf O O O Hf Hf Hf O O Hf O O Hf O O Hf O O O Hf O O O O O O Hf Hf O O O O O O O O O O O Hf Hf O O O O O O Hf Hf O O Hf O O Hf Hf Hf O O O O Hf O Hf Hf Hf O O O O Sn O O Sn O Sn Sn O O Sn O Sn O Ag O Ag O", "tags": "110111100111101011111011101101111001010000000011000001100111110010010000122122112221122122111222111111122111211212221221112122122211222221111221111111111111111111111", "positions_angstrom": [[1.771, 2.767, 9.446], [1.627, 8.016, 9.304], [0.545, 3.571, 8.74], [6.952, 10.022, 12.147], [10.488, 4.506, 9.894], [8.77, 3.771, 11.606], [6.011, 0.807, 11.864], [4.433, 6.752, 5.153], [5.133, 9.379, 5.649], [9.135, 10.193, 10.78], [4.874, 5.524, 9.395], [10.198, 4.497, 11.477], [8.637, 8.08, 11.847], [8.955, 9.348, 6.79], [4.179, 10.23, 13.958], [5.259, 4.156, 5.209], [9.512, 7.172, 10.842], [5.294, 8.581, 16.396], [9.235, 10.362, 13.518], [3.203, 0.567, 8.904], [6.855, 2.181, 11.81], [8.358, 6.497, 8.044], [2.426, 9.77, 11.779], [5.235, 0.865, 10.471], [5.214, 0.963, 13.358], [4.256, 7.725, 7.591], [8.511, 6.583, 9.679], [0.622, 3.756, 12.556], [6.817, 6.023, 7.967], [4.551, 7.1, 16.432], [10.082, 6.055, 11.848], [5.045, 9.347, 14.984], [4.689, 10.408, 9.22], [9.848, 2.943, 7.766], [9.446, 10.3, 8.004], [1.17, 9.472, 12.742], [4.066, 5.213, 5.587], [2.05, 1.22, 9.811], [5.896, 3.523, 7.62], [5.955, 1.586, 5.694], [10.474, 4.151, 5.477], [6.244, 3.152, 6.074], [1.408, 8.662, 7.827], [2.59, 8.597, 5.586], [10.284, 9.016, 5.864], [8.441, 7.936, 7.364], [7.777, 2.907, 10.691], [0.573, 0.668, 9.543], [6.064, 0.06, 6.308], [7.864, 3.404, 5.887], [1.165, 8.214, 6.294], [2.559, 4.74, 5.14], [1.379, 4.453, 7.643], [8.546, 1.854, 9.705], [2.416, 0.867, 11.368], [1.242, 4.994, 6.091], [0.971, 6.608, 6.123], [2.49, 6.644, 9.167], [8.56, 9.683, 12.204], [9.489, 0.521, 9.463], [4.808, 8.945, 9.752], [6.964, 4.008, 9.846], [9.262, 3.897, 6.552], [3.867, 6.323, 8.38], [2.295, 8.932, 10.43], [5.434, 0.229, 7.808], [4.122, 8.143, 5.992], [0.159, 7.768, 9.909], [6.134, 4.733, 8.681], [9.126, 5.378, 7.193], [7.634, 10.082, 6.151], [3.843, 5.244, 7.186], [3.785, 2.545, 18.541], [5.552, 7.656, 22.044], [5.55, 10.38, 21.85], [8.783, 10.16, 19.754], [9.051, 7.656, 22.042], [7.303, 5.17, 23.805], [8.546, 9.631, 15.816], [7.086, 3.685, 19.354], [9.054, 10.379, 21.851], [0.301, 2.729, 23.855], [9.051, 3.877, 23.432], [8.937, 4.531, 19.772], [5.45, 10.281, 19.6], [3.8, 5.17, 23.805], [9.049, 2.405, 22.042], [3.654, 7.545, 18.493], [3.8, 7.978, 23.857], [7.301, 2.728, 23.86], [8.358, 6.431, 15.386], [2.156, 1.098, 18.24], [4.922, 3.423, 14.975], [9.053, 9.126, 23.434], [0.302, 7.978, 23.856], [0.302, 10.421, 23.807], [7.2, 0.769, 15.896], [2.018, 4.972, 19.743], [10.494, 10.011, 15.915], [7.015, 9.038, 19.564], [7.44, 6.103, 20.205], [6.74, 5.593, 14.586], [0.541, 6.35, 20.243], [0.3, 5.171, 23.805], [2.052, 3.876, 23.432], [7.651, 7.345, 18.461], [0.242, 0.729, 20.056], [3.844, 9.018, 20.009], [7.301, 10.419, 23.807], [3.792, 1.085, 20.173], [5.458, 1.369, 18.206], [9.053, 5.13, 21.848], [3.846, 3.748, 20.077], [2.052, 10.379, 21.85], [5.552, 5.13, 21.849], [5.552, 2.405, 22.044], [7.252, 1.036, 20.14], [5.552, 3.877, 23.432], [7.301, 6.541, 22.331], [2.035, 6.261, 18.07], [7.031, 3.338, 16.493], [0.355, 3.678, 20.133], [2.052, 2.405, 22.042], [9.354, 5.803, 18.385], [3.801, 2.729, 23.858], [3.801, 1.29, 22.333], [7.416, 2.01, 17.932], [7.302, 7.978, 23.859], [2.05, 5.13, 21.849], [2.052, 9.126, 23.433], [9.269, 2.927, 18.254], [3.649, 6.273, 20.174], [0.3, 6.54, 22.331], [5.552, 9.127, 23.434], [0.3, 1.29, 22.332], [2.051, 7.657, 22.04], [3.801, 10.42, 23.808], [0.793, 2.096, 14.867], [9.277, 7.787, 16.902], [2.2, 10.216, 19.751], [9.868, 5.2, 15.02], [7.3, 1.291, 22.333], [3.801, 6.541, 22.331], [5.545, 5.076, 19.693], [4.761, 4.323, 17.824], [3.816, 9.443, 12.582], [8.353, 2.548, 13.975], [8.257, 8.18, 14.522], [0.554, 2.277, 18.66], [8.672, 0.34, 17.904], [1.702, 8.723, 18.554], [5.671, 5.016, 16.153], [6.869, 8.584, 16.793], [10.03, 3.459, 14.22], [6.606, 2.314, 14.793], [5.577, 6.877, 18.784], [7.229, 5.939, 17.068], [0.267, 7.287, 18.358], [4.581, 9.309, 17.69], [0.766, 0.144, 14.278], [2.015, 3.579, 18.127], [6.438, 7.823, 10.428], [2.837, 0.327, 14.608], [2.917, 2.717, 15.009], [9.403, 8.346, 19.376]]}, "structure_after_r2SCAN": {"cell_angstrom": [10.5, 10.5, 29.0], "elements": "O Si Si O O O Si O O O O Si O Si Si O Si Si O O O Si Si O O O O O O O O O Si O O O Si Si O O O Si O O O O Si O Si O Si O O O O Si O O Si Si O O Si Si O O Si O Si O O O Hf O O Hf O O Hf O O O Hf Hf Hf O O Hf O O Hf O O Hf O O O Hf O O O O O O Hf Hf O O O O O O O O O O O Hf Hf O O O O O O Hf Hf O O Hf O O Hf Hf Hf O O O O Hf O Hf Hf Hf O O O O Sn O O Sn O Sn Sn O O Sn O Sn O Ag O Ag O", "tags": "110111100111101011111011101101111001010000000011000001100111110010010000122122112221122122111222111111122111211212221221112122122211222221111221111111111111111111111", "positions_angstrom": [[1.782, 2.771, 9.442], [1.624, 8.0, 9.293], [0.545, 3.571, 8.74], [6.944, 9.99, 12.122], [10.44, 4.454, 9.906], [8.718, 3.755, 11.664], [5.976, 0.749, 11.851], [4.433, 6.752, 5.153], [5.133, 9.379, 5.649], [9.132, 10.157, 10.77], [4.873, 5.52, 9.392], [10.17, 4.453, 11.487], [8.606, 8.025, 11.803], [8.955, 9.348, 6.79], [4.121, 10.085, 13.951], [5.259, 4.156, 5.209], [9.521, 7.125, 10.831], [5.159, 8.289, 16.33], [9.211, 10.213, 13.521], [3.184, 0.541, 8.898], [6.774, 2.156, 11.802], [8.358, 6.497, 8.044], [2.393, 9.748, 11.753], [5.184, 0.82, 10.476], [5.186, 0.821, 13.37], [4.256, 7.725, 7.591], [8.534, 6.534, 9.668], [0.579, 3.651, 12.535], [6.817, 6.023, 7.967], [4.415, 6.803, 16.337], [10.092, 6.015, 11.848], [4.93, 9.122, 14.949], [4.672, 10.38, 9.204], [9.848, 2.943, 7.766], [9.446, 10.3, 8.004], [1.136, 9.413, 12.7], [4.066, 5.213, 5.587], [2.044, 1.22, 9.806], [5.896, 3.523, 7.62], [5.955, 1.586, 5.694], [10.474, 4.151, 5.477], [6.244, 3.152, 6.074], [1.408, 8.662, 7.827], [2.59, 8.597, 5.586], [10.284, 9.016, 5.864], [8.441, 7.936, 7.364], [7.734, 2.893, 10.715], [0.554, 0.69, 9.56], [6.064, 0.06, 6.308], [7.864, 3.404, 5.887], [1.165, 8.214, 6.294], [2.559, 4.74, 5.14], [1.379, 4.453, 7.643], [8.526, 1.842, 9.742], [2.396, 0.849, 11.366], [1.242, 4.994, 6.091], [0.971, 6.608, 6.123], [2.484, 6.629, 9.159], [8.539, 9.619, 12.173], [9.477, 0.514, 9.467], [4.833, 8.915, 9.727], [6.96, 4.005, 9.852], [9.262, 3.897, 6.552], [3.867, 6.323, 8.38], [2.3, 8.936, 10.39], [5.434, 0.229, 7.808], [4.122, 8.143, 5.992], [0.167, 7.749, 9.92], [6.134, 4.733, 8.681], [9.126, 5.378, 7.193], [7.634, 10.082, 6.151], [3.843, 5.244, 7.186], [3.607, 2.161, 18.439], [5.364, 7.225, 21.957], [5.363, 9.948, 21.763], [8.602, 9.772, 19.679], [8.864, 7.224, 21.955], [7.116, 4.738, 23.718], [8.446, 9.391, 15.797], [6.91, 3.308, 19.258], [8.866, 9.948, 21.764], [0.113, 2.297, 23.768], [8.864, 3.445, 23.345], [8.77, 4.148, 19.678], [5.274, 9.905, 19.515], [3.613, 4.739, 23.718], [8.862, 1.974, 21.955], [3.492, 7.166, 18.417], [3.613, 7.547, 23.77], [7.114, 2.297, 23.774], [8.197, 6.215, 15.281], [1.988, 0.711, 18.16], [4.806, 3.224, 14.847], [8.865, 8.694, 23.347], [0.115, 7.546, 23.77], [0.115, 9.989, 23.721], [7.099, 0.541, 15.825], [1.84, 4.573, 19.647], [10.413, 9.778, 15.907], [6.835, 8.657, 19.503], [7.265, 5.701, 20.114], [6.592, 5.354, 14.502], [0.346, 5.933, 20.15], [0.113, 4.739, 23.718], [1.865, 3.444, 23.345], [7.483, 6.984, 18.407], [0.06, 0.336, 19.972], [3.669, 8.624, 19.924], [7.114, 9.987, 23.72], [3.613, 0.687, 20.077], [5.29, 1.009, 18.123], [8.866, 4.698, 21.761], [3.664, 3.349, 19.977], [1.865, 9.947, 21.763], [5.365, 4.699, 21.762], [5.365, 1.974, 21.958], [7.071, 0.642, 20.058], [5.365, 3.445, 23.345], [7.114, 6.11, 22.245], [1.865, 5.883, 17.984], [6.838, 3.063, 16.462], [0.178, 3.272, 20.038], [1.865, 1.973, 21.956], [9.18, 5.422, 18.288], [3.614, 2.298, 23.771], [3.614, 0.858, 22.246], [7.238, 1.651, 17.829], [7.115, 7.546, 23.772], [1.863, 4.698, 21.762], [1.864, 8.694, 23.346], [9.094, 2.542, 18.169], [3.468, 5.873, 20.081], [0.113, 6.109, 22.244], [5.365, 8.695, 23.347], [0.113, 0.858, 22.245], [1.864, 7.225, 21.954], [3.614, 9.988, 23.722], [0.676, 1.928, 14.802], [9.141, 7.476, 16.839], [2.026, 9.822, 19.67], [9.714, 4.991, 14.921], [7.113, 0.859, 22.247], [3.614, 6.11, 22.244], [5.366, 4.683, 19.599], [4.567, 4.0, 17.728], [3.775, 9.375, 12.54], [8.255, 2.3, 13.951], [8.142, 7.988, 14.459], [0.377, 1.873, 18.564], [8.497, -0.048, 17.828], [1.53, 8.325, 18.492], [5.512, 4.761, 16.072], [6.731, 8.284, 16.727], [9.902, 3.262, 14.114], [6.493, 2.11, 14.729], [5.407, 6.497, 18.716], [7.078, 5.655, 16.963], [0.091, 6.902, 18.275], [4.426, 8.966, 17.636], [0.708, -0.033, 14.303], [1.829, 3.191, 18.03], [6.441, 7.782, 10.417], [2.788, 0.177, 14.623], [2.768, 2.649, 14.857], [9.236, 7.957, 19.331]]}, "run_times": ["melt and quench of 2 cells with the learned potential PET-MAD, 64 runs (165 atoms): 2,189 to 5,012 s each on 4 vCPUs (AMD EPYC, Intel Xeon).", "r²SCAN relaxation, 127 runs (165 atoms): 136 to 1,533 s each on 16 vCPUs (AMD EPYC, Intel Xeon).", "HSE06 single point, 4 runs (165 atoms): 758 to 1,166 s each on 16 vCPUs (Intel Xeon)."]}